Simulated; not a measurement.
{"formula": "Nd2Ir2O7", "space_group": "Fd-3m", "property": "Bader charges", "method": {"name": "r²SCAN, with Bader's analysis of the density", "program": "our DFT code", "known_error": "In our tests on ten compounds of lanthanides with 4f in the core, our DFT code's charge on the lanthanide was 0.03 to 0.08 e higher than VASP's, and no other element's differed by more."}, "notes": ["Sites are numbered by element in the order of the structure's list, and are given only where an element's atoms differ by 0.05 e or more.", "A Bader charge is not an oxidation state: in a salt it's usually smaller, and in an alloy it also counts how the atoms share the space.", "Our own script averages the atoms' charges, and gives any maximum of the density on a bond between two like atoms of a non-metal or metalloid to those atoms.", "Electrons between the atoms, as in an electride, count as an atom's unless the density has a maximum there.", "The values leave out spin–orbit coupling.", "The remaining notes are on the crystal's structure and ground state.", "Nd is calculated as trivalent, with its 4f electrons held in the core, so their moment and levels are left out. Its PAW file is pslibrary's, regenerated with an added f projector that was set by agreement with VASP.", "Without a U, r²SCAN can turn an insulating oxide or halide with moments into a metal.", "The ground state's values with spin–orbit coupling are our DFT code's without it, plus the changes that VASP finds in r²SCAN, since our DFT code can't add it with our PAW files that hold 4f electrons in the core.", "The magnetic orders were compared without spin–orbit coupling, which is strong on Ir, and can change which is lowest.", "r²SCAN can give a metal moments that are too large, or that the real one lacks, and can choose the wrong order."], "caution": "The crystal's structure or ground state is in some doubt; see the notes after the results.", "structure": {"origin_choice": 2, "cell": {"a": 10.39}, "sites": [["Nd", "16c", 0, 0, 0], ["Ir", "16d", 0.5, 0.5, 0.5], ["O", "8a", 0.125, 0.125, 0.125], ["O", "48f", 0.4187, 0.125, 0.125]], "relaxed_in": "r²SCAN", "starting_structure": "a calculated one from the Materials Project"}, "values": {"mean_charges_e": {"Nd": 2.23, "Ir": 1.78, "O": -1.15}, "charges_of_unlike_sites_e": {"O1": -1.41, "O2": -1.1}, "mean_basin_volumes_Å3": {"Nd": 15.7, "Ir": 12.9, "O": 11.9}}, "ground_state": {"method": "r²SCAN", "program": "our DFT code", "energy_above_hull_meV_per_atom": 0, "magnetic_order_without_4f_moments": "antiferromagnetic"}, "notes_on_the_results": {"notes": ["The remaining notes are on the crystal's structure and ground state.", "The Ir ions lie on a symmetry axis and, by a rough count from the net moment, may have their d level partly filled, and no run started from a Jahn–Teller distortion that alternates from ion to ion. So r²SCAN could have missed a gap that needs such a distortion, or an order of the orbitals or charges.", "In its magnetic order, a distortion strains the crystal by up to 0.3%, which is averaged out in the structure that is given.", "Spin–orbit coupling takes the ground state's density of states at the Fermi level from 0.20 to 0.33 per eV per atom.", "Spin–orbit coupling takes the ground state's largest spin moment from 0.46 to 0.29 μB, as VASP has it in r²SCAN."]}, "run_times": {"this_property": ["Our DFT code, r²SCAN single point with Bader charges (44 atoms, 196 k-points, spin-polarised): 2.9 min on 16 vCPUs (Intel Xeon)."]}}